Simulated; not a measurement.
{"formula": "YZrCo2Zn", "space_group": "Imm2", "property": "relaxed structure and formation energy", "method": {"name": "r²SCAN", "program": "dft", "known_error": "On magnetic metals in our tests, it missed measured formation enthalpies by 0.08 eV per atom and volumes by 2% on average. Its competing phases and elements may have used any of our builds. Put on one zero, their energies agreed within 0.13 meV per atom in nine of ten, but about one magnetic run in fifty ended in another state."}, "notes": ["A learned potential took the relaxation's first steps, and DFT finished it. No distortion of lower symmetry was looked for, except any that an order of spins or orbitals brings, so the crystal may be unstable against one.", "The hull is built from a list of measured and predicted phases of these elements, in the same method. Most of those were relaxed by a learned potential and then loosely by DFT, which in a few left the potential's cell as it was.", "In our tests the cohesive energies of 22 transition metals missed by 0.4 eV per atom on average, and a compound carries its elements' errors in proportion.", "The states at the Fermi level are averaged over about 0.1 eV.", "Our list of phases has no other structure of this formula, so none was compared.", "r²SCAN puts the magnetic metals Cr, Fe and Co too low in energy beside many of their compounds, so one that has been made can seem unstable, most of all where that element is among its competing phases. In our tests, the formation energies of CoSb, Co₂P, Zr₂Co, HfCo₂, FeGe, FeSi and Cr₃Si lay about 0.1 to 0.2 eV per atom above measured ones, but those of Pt's alloys with Cr or Fe (CrPt₃, FePt, FePt₃ and Fe₃Pt) lay about as far below.", "r²SCAN can give a metal moments that are too large, or that the real one lacks, and can choose the wrong order."], "values": {"formation_energy_eV_per_atom": -0.191, "energy_above_hull_meV_per_atom": 115, "cohesive_energy_eV_per_atom": 4.34, "band_gap_eV": 0.0, "states_at_fermi_level_per_eV_per_atom": 0.56, "unenhanced_sommerfeld_coefficient_mJ_per_K2_per_mol_of_atoms": 1.31, "density_g_per_cm3": 7.09, "volume_Å3_per_atom": 17.01, "magnetic_order": "antiferromagnetic", "kind_of_order_is_decided_in_this_method": true, "net_moment_μB_per_formula_unit": 0.0, "dimensions_of_bonding": 3, "is_polar": true, "nearest_neighbours_Å": {"Co–Co": 2.25, "Co–Zn": 2.57, "Zr–Co": 2.69, "Y–Co": 2.72}, "neighbours": {"Y": "6 Co (2 at 2.72 and 4 at 2.86 Å), 4 Zn (2 at 3.08 and 2 at 3.09 Å) and 5 Zr (1 at 3.26 and 4 at 3.42 Å)", "Zr": "6 Co (2 at 2.69 and 4 at 2.88 Å), 4 Zn (2 at 3.02 and 2 at 3.13 Å) and 5 Y (1 at 3.26 and 4 at 3.42 Å)", "Co": "1 Co at 2.25 Å, 2 Zn at 2.57 Å, 3 Zr (1 at 2.69 and 2 at 2.88 Å) and 3 Y (1 at 2.72 and 2 at 2.86 Å)", "Zn": "4 Co at 2.57 Å, 4 Zr (2 at 3.02 and 2 at 3.13 Å) and 4 Y (2 at 3.08 and 2 at 3.09 Å)"}, "lowest_mixture_of_other_formulas": [{"formula": "ZrCo", "space_group": "Pm-3m", "share_of_atoms": 0.4, "formation_energy_eV_per_atom": -0.318, "structure_is_from": "the Materials Project"}, {"formula": "Y3Co8", "space_group": "Im-3m", "share_of_atoms": 0.275, "formation_energy_eV_per_atom": -0.14, "structure_is_by_analogy": true}, {"formula": "YZn2", "space_group": "Imma", "share_of_atoms": 0.225, "formation_energy_eV_per_atom": -0.453, "structure_is_by_analogy": true}, {"formula": "YZn", "space_group": "Pm-3m", "share_of_atoms": 0.1, "formation_energy_eV_per_atom": -0.385, "structure_is_from": "the Materials Project"}], "energy_above_that_mixture_meV_per_atom": 115}, "structure": {"cell": {"a": 4.163, "b": 5.281, "c": 7.737}, "sites": [["Y", "2a", 0, 0, 0], ["Zr", "2a", 0, 0, 0.4212], ["Co", "4d", 0, 0.2867, 0.7086], ["Zn", "2b", 0, 0.5, 0.2041]], "relaxed_in": "r²SCAN", "before_relaxation": {"source": "a calculated one from the Open Quantum Materials Database", "space_group": "Imm2", "cell": {"a": 4.044, "b": 5.352, "c": 7.817}, "sites": [["Y", "2a", 0, 0, 0], ["Zr", "2a", 0, 0, 0.4186], ["Co", "4d", 0, 0.2859, 0.7125], ["Zn", "2b", 0, 0.5, 0.2031]]}}, "notes_on_the_results": {"notes": ["The formation energy is relative to hcp Y (ferromagnetic in r²SCAN, unlike the real metal; the moments lower that metal by about 40 meV per Y atom), ω-Zr (lower in r²SCAN than its usual form), ferromagnetic fcc Co (lower in r²SCAN than its usual form) and hcp Zn."]}, "run_times": {"relaxation_and_ground_state": ["The learned potential PET-OMat, first guess at the structure, which DFT may not use (5 atoms): 14 s on 4 vCPUs (Intel Xeon).", "r²SCAN single point, 5 runs: from 9 s (5 atoms, 576 k-points, light settings) to 42 s (5 atoms, 1,152 k-points, spin-polarised) on 4 vCPUs, summing to 2.1 min.", "r²SCAN single point, 4 runs (10 atoms, spin-polarised): from 19 s (288 k-points, light settings) to 30 s (576 k-points) on 16 vCPUs, summing to 99 s.", "r²SCAN relaxation, 2 runs (576 k-points, spin-polarised): 14 s (5 atoms, 7 steps) and 45 s (10 atoms, 6 steps) on 16 vCPUs.", "r²SCAN single point, 2 runs (spin-polarised, light settings): 3.0 min (5 atoms, 576 k-points) and 3.4 min (10 atoms, 288 k-points) on 4 vCPUs (Intel Xeon).", "r²SCAN single point, 2 runs (10 atoms, 288 k-points, spin-polarised, light settings): 43 s to 2.8 min each on 16 vCPUs (AMD EPYC).", "r²SCAN single point with band energies (10 atoms, 576 k-points, bands at 240 k-points, spin-polarised): 41 s on 16 vCPUs (AMD EPYC).", "Together these used 2.4 vCPU-hours."]}}